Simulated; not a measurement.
{"formula": "Cs2KVF6", "space_group": "R-3m", "property": "magnetocrystalline anisotropy and orbital moments", "method": {"name": "r²SCAN with spin–orbit coupling, in the projected form, by second variation", "program": "dft", "known_error": "Our tests hardly cover such a crystal, and so don't give its error. r²SCAN has no unique form for spins that can tilt. On 60 random magnets with small cells, in the DFT code but with older PAW data and coarser k-meshes, the spin–orbit part in its multicollinear form, which we trust less, differed from the projected form's by a median of 21%, and had the other sign for 6. In the projected form, second variation came within 10% of self-consistent runs for 56 of the 58 of those that had both."}, "notes": ["These values belong to the calculated collinear order, which may well not be the real one, and another order would have others.", "The remaining notes are on the crystal's structure and ground state.", "In our tests on five chlorides and bromides, the gap in r²SCAN with a U was up to 1.5 eV too narrow. We have tested no fluoride, whose gap may be several eV too narrow.", "r²SCAN+U can choose the wrong magnetic order, or give one to a crystal that really has none.", "With a U, an order of the d orbitals can distort a crystal far more than it really does."], "caution": "Some of these results are doubtful; see the notes after them.", "structure": {"cell": {"a": 6.385, "c": 15.72}, "sites": [["Cs", "6c", 0, 0, 0.2492], ["K", "3a", 0, 0, 0], ["V", "3b", 0, 0, 0.5], ["F", "18h", 0.144, 0.856, 0.5719]], "relaxed_in": "r²SCAN+U (U = 1 eV on V)", "starting_structure": "a measured one from the Crystallography Open Database"}, "values": {"anisotropy_constant_MJ_per_m3": -0.12, "anisotropy_energy_meV_per_magnetic_atom": -0.14, "easy_plane_at_right_angles_to": "c", "direction_is_clear_of_the_known_error": null, "spin_magnetisation_T": 0.13, "orbital_moments_μB": {"spins along c": {"V": -0.024}, "spins along a": {"V": -0.036}}}, "ground_state": {"method": "r²SCAN+U", "program": "dft", "energy_above_hull_meV_per_atom": 0, "magnetic_order": "ferromagnetic", "kind_of_order_is_decided_in_this_method": false}, "notes_on_the_results": {"notes": ["These values may be far off, even in sign, since it is an insulator whose V has 2 of one spin's d orbitals, and none of the other's, over 80% full.", "Spin–orbit coupling is added to the collinear state by second variation. In r²SCAN the spin moments within atomic spheres are V 1.53 μB. This calculation leaves out the U, so its moments and gap differ from the ground state's. Without spin–orbit coupling, and on a rough k-mesh, the gap is about 1.2 eV.", "The spins come out lying in the plane at right angles to c. Along c they cost 0.143 meV per magnetic atom more, so K = −0.124 MJ/m³. In our tests on insulators semilocal functionals have missed by as much as this K, so which direction is easiest is in some doubt.", "In meV per magnetic atom, the energy along a less that along c is made of −0.142 from spin–orbit coupling in second variation and −0.001 from the dipolar fields between the atoms (without a sample's shape). Half the change in each element's spin–orbit energy is Cs +0.006, K +0.000, V −0.130, F −0.017. That splits what two elements cause together equally between them, and would add up to the first part if second order were exact.", "Orbital moments are means over a site's atoms, projected on orthogonalised (Löwdin) atomic orbitals, in second variation, and positive where parallel to the atom's spin.", "The anisotropy field 2|K|/M would be 2.47 T, but no field, magnetic hardness or energy product is given as a value where μ₀M is under 0.2 T.", "The dipolar part is summed over the spin density of the run without spin–orbit coupling. It leaves out each atom's field on itself, taking an atom to be all the points that lie nearest to it. With touching spheres as the atoms, it would be −0.005 meV per magnetic atom, in place of −0.001.", "In its projected form, r²SCAN sees the spin density only along the direction that is being tested, so a tilt of the spins away from that direction has no exchange field.", "The finest k-mesh has 512 points, with a smearing of 0.05 eV. The directions are compared by their free energies at that smearing. The PAW data and the cutoff, of 627 eV, are the defaults of the DFT code.", "The anisotropy is for 0 K, and includes the dipolar energy. We haven't tested the orbital moments against measurements. The anisotropy belongs to the distorted crystal, and can be quite different in space group Fm-3m, with which the relaxation began.", "The remaining notes are on the crystal's structure and ground state.", "The crystal's structure is within 0.1 Å of space group Fm-3m.", "The crystal's relaxation began in space group Fm-3m with 10 atoms in the primitive cell, and didn't keep that symmetry.", "The magnetic order is undecided, since the lowest states are too close to rank with confidence."]}, "run_times": {"this_property": ["r²SCAN single point (10 atoms, 4×4×4 k-mesh, spin-polarised): 10 s on 4 vCPUs (Intel Xeon).", "NumPy and SciPy, dipolar sum over the spin density: 7 s on 4 vCPUs (Intel Xeon).", "r²SCAN single point with force-theorem magnetic anisotropy, continued from the converged state (10 atoms, 4×4×4 k-mesh, 8×8×8 k-mesh for the non-self-consistent bands, spin-polarised): 73 s on 4 vCPUs (Intel Xeon).", "Together these used 6.0 vCPU-minutes."]}}